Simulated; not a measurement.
{"formula": "ScFe2Si2", "space_group": "Pbcm", "property": "lattice thermal conductivity", "of": {"temperature_K": 600}, "method": {"name": "the phonons' Boltzmann equation with three-phonon, four-phonon and isotope scattering but none by spins, and wave-like tunnelling between branches, on forces from r²SCAN", "program": "The DFT code, phono3py 4.13 and FourPhonon 1.3, with our own scripts for the force constants", "known_error": "In our test of r²SCAN near 300 K on 44 crystals that are bonded in three dimensions, it lay typically 13% above single crystals' measured values and 50% above polycrystals', and one in ten was off by a factor of 2. None of those was a metal or a magnet, or held hydrogen."}, "notes": ["The conductivity is a mean over directions, for the perfect lattice as it is at 0 K, whether or not that survives to this temperature.", "The force constants were fitted to the forces in 70 randomly displaced supercells, without the long-range forces of Born charges, for which the crystal's gap in r²SCAN is too narrow.", "The forces are those of the antiferromagnetic state that was calculated, at 0 K. Heat that the spins carry is left out, and so is their scattering of phonons. That scattering would lower the lattice's part, above all where the spins are disordered. In our test at 300 K, MnF₂, MnO and MnTe, and NiO and Fe₂O₃ with a U, came out at 0.7 to 1.4 times their measured conductivities, but Cr₂O₃ at 3.4 times.", "The strongest bonds set the cubic forces' share, which says little of a loosely held atom.", "The carriers' medians are weighted by the heat that each mode carries, and that of the free path needn't be the product of the other two. These medians follow whichever modes still carry the heat, so more scattering can raise them.", "Branches are counted from the lowest at each wavevector.", "The phonons' mesh has 315 wavevectors, and a listed mode's share of the heat is that of all its equivalent wavevectors together. The modes nearest Γ also stand for the longer waves that the mesh misses, so their shares, and those of the lowest frequencies, depend on the mesh.", "Tunnelling between branches is in the conductivity, and is left out of the shares of the heat and of the medians.", "The grains' walls are taken to scatter every phonon. The values by axis within one grain have the bulk crystal's tunnelling.", "An element's sites are numbered in the order in which the structure lists them.", "The heat capacity and the diffusivity too are the vibrations' alone.", "Wavevectors q are in the reciprocal axes of the conventional cell.", "The remaining notes are on the crystal's structure and ground state.", "r²SCAN can choose the wrong magnetic order, or give one to a crystal that really has none."], "caution": "The crystal's structure or ground state is in some doubt; see the notes after the results.", "values": {"conductivity_W_per_m_K": 7.5, "conductivity_by_axis_W_per_m_K": {"a": 6.3, "b": 7.0, "c": 9.3}, "isotopically_pure_conductivity_W_per_m_K": 7.6, "conductivity_in_100_nm_grains_W_per_m_K": 5.9, "conductivity_by_axis_within_one_100_nm_grain_W_per_m_K": {"a": 4.7, "b": 5.2, "c": 7.7}, "frequency_below_which_heat_is_carried_in_100_nm_grains_cm-1": {"50%": 126, "90%": 258}, "percent_of_heat_by_the_lowest_three_branches_in_100_nm_grains": 57, "lattice_thermal_diffusivity_mm2_per_s": 2.5, "isochoric_heat_capacity_MJ_per_m3_K": 3.03, "heat_carriers": {"median_free_path_nm": 19, "median_speed_km_per_s": 4.0, "median_lifetime_ps": 4.2, "percent_of_heat_capacity_that_carries_half_the_heat": 1.5}, "frequency_below_which_heat_is_carried_cm-1": {"50%": 112, "90%": 240}, "percent_of_heat_by_frequency_cm-1": {"0 to 50": 10, "50 to 100": 33, "100 to 150": 27, "150 to 200": 13, "200 to 250": 6, "250 to 300": 5, "over 300": 4}, "percent_of_heat_by_branch": {"1": 20, "2": 20, "3": 24, "4": 4, "5": 6, "6": 1, "7 to 60": 24}, "modes_that_carry_the_most_heat": [{"branch": 3, "at": "q = (0, 1/7, 0)", "equivalent_wavevectors": 2, "frequency_cm-1": 52, "speed_km_per_s": 7.6, "lifetime_ps": 22, "percent_of_heat": 2.6}, {"branch": 3, "at": "q = (1/5, 1/7, 1/9)", "equivalent_wavevectors": 8, "frequency_cm-1": 94, "speed_km_per_s": 6.6, "lifetime_ps": 6.7, "percent_of_heat": 2.4}, {"branch": 3, "at": "q = (1/5, 0, 0)", "equivalent_wavevectors": 2, "frequency_cm-1": 69, "speed_km_per_s": 7.5, "lifetime_ps": 11, "percent_of_heat": 1.9}, {"branch": 3, "at": "q = (1/5, 0, 1/9)", "equivalent_wavevectors": 4, "frequency_cm-1": 79, "speed_km_per_s": 6.7, "lifetime_ps": 9.1, "percent_of_heat": 1.9}, {"branch": 3, "at": "q = (0, 0, 1/9)", "equivalent_wavevectors": 2, "frequency_cm-1": 57, "speed_km_per_s": 7.5, "lifetime_ps": 14, "percent_of_heat": 1.9}, {"branch": 3, "at": "q = (1/5, 1/7, 0)", "equivalent_wavevectors": 4, "frequency_cm-1": 85, "speed_km_per_s": 7.2, "lifetime_ps": 7.7, "percent_of_heat": 1.9}, {"branch": 3, "at": "q = (0, 1/7, 1/9)", "equivalent_wavevectors": 4, "frequency_cm-1": 74, "speed_km_per_s": 7.1, "lifetime_ps": 7.5, "percent_of_heat": 1.6}, {"branch": 2, "at": "q = (0, 1/7, 0)", "equivalent_wavevectors": 2, "frequency_cm-1": 31, "speed_km_per_s": 4.6, "lifetime_ps": 34, "percent_of_heat": 1.5}], "heat_capacity_weighted_anharmonic_linewidth_percent_of_frequency": 1.2, "cubic_forces_at_classical_thermal_displacements_percent_of_harmonic": 19, "four_phonon_percent_of_heat_carrying_phonons_scattering": 7, "tunnelling_percent_of_conductivity": 6}, "structure": {"cell": {"a": 7.457, "b": 7.073, "c": 4.99}, "sites": [["Sc", "4d", 0.2458, 0.0954, 0.25], ["Fe", "4c", 0.6154, 0.25, 0], ["Fe", "4d", 0.114, 0.4883, 0.25], ["Si", "4c", 0.9501, 0.25, 0], ["Si", "4d", 0.4148, 0.4498, 0.25]], "relaxed_in": "r²SCAN", "starting_structure": "a measured one from the Crystallography Open Database"}, "ground_state": {"method": "r²SCAN", "program": "dft", "energy_above_hull_meV_per_atom": 0, "magnetic_order": "antiferromagnetic"}, "notes_on_the_results": {"notes": ["The conductivity would be 8% higher without four-phonon scattering, and unchanged in the relaxation-time approximation.", "Our own correction for the longest sound waves, which phono3py's mesh samples poorly, gives 11% of the conductivity.", "Tunnelling isn't calculated again for the mean values without four-phonon scattering, with one isotope of each element and in grains, but is held at 0.44 W/(m K).", "By the fitted force constants, the lowest optical mode at Γ is 139 cm⁻¹, moving the atoms mostly along c, with 70% of its kinetic energy on Fe (52% on Fe1 and 18% on Fe2) and 29% on Si (25% on Si1); and the lowest mode of the waves that double the cell, at q = (1/2, 0, 0), is 72 cm⁻¹, moving the atoms mostly along c, with 40% of its kinetic energy on Fe (38% on Fe2), 34% on Si (25% on Si1) and 26% on Sc.", "A separate calculation of its harmonic spectrum, by frozen waves, found no imaginary mode at its own wavevectors.", "The remaining notes are on the crystal's structure and ground state.", "Calculated moments can open a gap as narrow as this crystal's in one that is really a metal, as r²SCAN's do in TaSe₂, though a real gap may also be wider."]}, "run_times": {"this_property": ["Drawing of randomly displaced supercells: 2 s on 4 vCPUs (Intel Xeon).", "r²SCAN single point, 74 runs (spin-polarised): from 1.8 min (60 atoms, 24 k-points) to 8.9 min (100 atoms, 36 k-points) on 16 vCPUs (AMD EPYC), summing to 5.8 h.", "phono3py and FourPhonon, phonon Boltzmann transport with three-phonon scattering and randomly sampled four-phonon processes, after a fit of force constants to given forces (20 atoms, 315 three-phonon q-points): 3.8 min on 16 vCPUs (AMD EPYC).", "Together these used 94 vCPU-hours."]}}